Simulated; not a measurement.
{"fragment": "TiCpCl", "formula": "TiC5H5Cl", "abbreviations": {"Cp": "cyclopentadienyl, C5H5"}, "face": "C54-TiSi₂(111)", "about": "Part of a network of reactions for the thermal atomic layer deposition of TiSi2 on itself. The slab was cut from the crystal at rev-vdW-DF2's lattice (a = 4.805, b = 8.267, c = 8.541 Å), and is 6.9 Å thick, with its lowest 42% of atoms held and Si outermost. In rev-vdW-DF2 it had the lowest surface energy of 26 endings of 9 low-index faces that aren't polar, each in its smallest cell, at chemical potentials midway between those of the film's equilibria with its two neighbouring solids. In rev-vdW-DF2's tests of this slab with Cl, CO and an adatom, a finer k-mesh than the energies' moved an energy of adsorption by up to 0.01 eV (1.1%), a wider cell (where the site was the same) by 0.006 eV (0.5%), and more held layers by 0.04 eV (3.5%), where the percentages are of those energies' mean size. The film is taken to be this form of the crystal, though it may grow in another, or be amorphous.", "method": "Plane-wave PAW DFT. rev-vdW-DF2 made the structures and vibrations, from starts that learned potentials proposed, and r²SCAN+rVV10, optB88-vdW and RPBE are single points on those structures. optB88-vdW is close kin to rev-vdW-DF2, so their agreement shows little, and RPBE has no dispersion, so it binds large fragments too weakly. A star marks what is adsorbed. Each fragment is alone in its cell on a clean face, where a film that grows is crowded and rough. Energies are electronic, with no zero-point energy unless they say so. The slab is Ti24Si48, with its lowest 30 atoms held, in a cell of 1.36 nm² by 25 Å, with a dipole correction. Its k-mesh is 2×2 shifted for structures and 3×3 for energies, which are extrapolated from a Gaussian smearing of 0.2 eV. Each energy had a search for lower electronic states. rev-vdW-DF2's also tested for a magnet, and the other methods have spin only where it found one. Free molecules and solids were relaxed in rev-vdW-DF2 too, in cells and meshes of their own, and each method has one cutoff for them and the slab. Atoms count as bonded within 1.22 times the sum of their covalent radii plus 0.1 Å, and hollows of different stacking aren't told apart. Wavenumbers are with the slab held still, so by the reduced mass the stretch of a bond to one of its atoms is too low, by up to about half where that atom is much the lighter.", "search": "The learned potential PET-MAD relaxed 112 starts, which were made by docking it at random sites. It then tried 96 changes to the lowest. Another learned potential relaxed 144 more starts. DFT relaxed 5 of the proposed structures.", "known_errors": ["Against 9 binding energies of H, O and small molecules on Ru, Rh and Ir, derived from measurements, the mean absolute error was 0.33 eV (29% of the mean size) in rev-vdW-DF2, 0.49 (43%) in r²SCAN+rVV10, 0.33 (29%) in optB88-vdW and 0.29 (25%) in RPBE. In rev-vdW-DF2, all of them were too strong. RPBE's error is mostly that of NH₃ and two alkanes, which it binds too weakly or not at all. In rev-vdW-DF2, 7 differences between them of over 0.2 eV (0.61 on average) were 25% off, and 100% had the right sign. So rev-vdW-DF2 missed our pass mark (0.2 eV and 25%, with differences under 50% off and 85% right in sign). Trends between faces are barely tested. No measured case had a halogen, a precursor or a large ligand, or was on Mo or a compound.", "In all 26 whole reactions that were checked against tabulated enthalpies (of metal halides, carbonyls and RuO₄), all four methods put the way from the gaseous precursor to the film too far uphill, by a mean 1.6 to 1.9 eV a molecule (47% to 57% of the mean size). Their spread doesn't show this error, and how it's shared among the steps is unknown.", "A random 75 early fragments were searched again, about three times as hard and from another seed. In rev-vdW-DF2 that found a state over 0.1 eV lower (3% of a mean formation energy) in 6 of them, by at most 0.8 eV. The larger ones among them had had about 50 to 65 starts on PET-MAD, where later ones have 112."], "first_starts_that_became_something_else_on_PET-MAD": {"TiH(cyclo[CCHCHCHCH])Cl*": 1}, "formation_energy_eV": {"reaction": "Ti(solid) + 5 CH4(g) + HCl(g) → TiCpCl* + 8 H2(g)", "rev-vdW-DF2": 2.21, "r²SCAN+rVV10": 2.77, "optB88-vdW": 2.14, "RPBE": 4.01, "range": "1.87 eV, 67% of their mean size (0.63 eV without RPBE)", "signs": "agree"}, "in_rev-vdW-DF2": {"bonded": "Ti to 4 Si and 1 Ti; Cl to 1 Ti", "bonds_to_the_slab_Å": {"Ti1–Si(s)": [2.64, 2.83, 2.86, 3.1], "Ti1–Ti(s)": [2.92], "Cl12–Ti(s)": [2.57]}, "own_bonds_Å": {"Ti1–C2": 2.37, "Ti1–C4": 2.39, "C2–C4": 1.42, "Ti1–C6": 2.4, "C4–C6": 1.41, "Ti1–C8": 2.39, "C6–C8": 1.42, "Ti1–C10": 2.38, "C2–C10": 1.42, "C8–C10": 1.42, "Ti1–Cl12": 2.51}, "bader_charge_e": 0.31, "bader_charges_e": {"Ti1": 1.35, "C2": -0.14, "C4": -0.11, "C6": -0.14, "C8": -0.16, "C10": -0.14, "Cl12": -0.65}, "work_function_eV": {"clean": 4.68, "with_it": 4.27}, "d_band_centre_of_the_bonded_atoms_when_clean_eV": 1.08, "largest_move_of_a_slab_atom_Å": 0.22, "wavenumbers_cm-1": "53 66 70 78 117 139 163 208 234 305 317 359 588 591 785 797 811 823 827 882 901 1001 1009 1051 1056 1120 1249 1356 1360 1419 1429 3132 3138 3147 3151 3163", "poses_and_their_eV_above_it_on_the_structures_mesh": [["Ti to 4 Si and 1 Ti; Cl to 1 Ti", 0.0], ["Ti to 4 Si and 1 Ti; Cl to 1 Si and 1 Ti", 0.17], ["Ti to 3 Si and 1 Ti; Cl to 1 Si", 0.21]], "structure_Å": "Ti1 0.00 0.00 1.05; C2 0.66 -0.67 3.22; H3 0.62 -1.73 3.48; C4 -0.38 0.28 3.39; H5 -1.36 0.07 3.81; C6 0.06 1.52 2.89; H7 -0.50 2.45 2.89; C8 1.40 1.35 2.43; H9 2.04 2.15 2.06; C10 1.77 0.00 2.63; H11 2.73 -0.44 2.39; Cl12 -2.12 -1.25 1.53; Ti(s) 0.04 -0.05 -1.87; Si(s) -0.93 -2.29 -0.82; Si(s) 1.78 1.51 -0.60; Si(s) 1.28 -2.33 0.09; Si(s) -1.82 1.62 0.02; Ti(s) -2.89 -0.73 -0.86"}, "run_times": ["a search for a fragment's poses with the learned potential PET-MAD (84 atoms): 840 s on 16 vCPUs (AMD EPYC).", "relaxations with a learned potential, and not DFT (84 atoms): 25 s on one shared H100.", "rev-vdW-DF2 relaxation of a slab, 6 runs (72 to 84 atoms): 25 to 343 s each on 16 vCPUs (AMD EPYC, Intel Xeon).", "rev-vdW-DF2 single point on a slab, with a search for lower electronic states, 3 runs (72 to 84 atoms): 14 to 272 s each on 16 vCPUs (AMD EPYC).", "r²SCAN+rVV10 single point on a slab, with a search for lower electronic states, 2 runs (72 to 84 atoms): 85 to 158 s each on 16 vCPUs (AMD EPYC, Intel Xeon).", "optB88-vdW single point on a slab, with a search for lower electronic states, 2 runs (72 to 84 atoms): 27 to 63 s each on 16 vCPUs (AMD EPYC).", "RPBE single point on a slab, with a search for lower electronic states, 2 runs (72 to 84 atoms): 19 to 36 s each on 16 vCPUs (AMD EPYC).", "rev-vdW-DF2 force constants of an adsorbate by finite differences in the DFT code, 2 runs (84 atoms): 518 to 878 s each on 16 vCPUs (AMD EPYC)."]}